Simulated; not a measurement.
{"formula": "GaAlN2", "space_group": "P3m1", "property": "Raman spectrum", "method": {"name": "harmonic modes at Γ, from force constants, Born charges and Raman tensors by perturbation theory in r²SCAN, with Placzek's formula for a powder's areas at 532 nm and 300 K, off resonance", "program": "The DFT code, with our own scripts for the modes, their symmetries and their areas", "known_error": "In our tests on 40 insulators, half of 110 measured Raman lines were met within 1.4%, and nine in ten within 7%; the line of largest area was the one that is measured strongest in 8 of 10 crystals (whose spectra we took from memory), and no efficiency was set against a measured one."}, "notes": ["Strongest means of largest area. Widths aren't calculated, and a narrow line may stand taller.", "Only a few kinds of bond are examined in naming a mode's motion, so it may also stretch others.", "The remaining notes are on the crystal's structure and ground state.", "The gap in r²SCAN is typically 20 to 30% too narrow, by our tests."], "structure": {"cell": {"a": 3.143, "c": 5.093}, "sites": [["Ga", "1a", 0, 0, 0], ["Al", "1b", "1/3", "2/3", 0.498], ["N", "1a", 0, 0, 0.3851], ["N", "1b", "1/3", "2/3", 0.8698]], "relaxed_in": "r²SCAN", "starting_structure": "a calculated one from the Materials Project"}, "values": {"lines_allowed_by_symmetry": 6, "strongest_line_cm-1": 576, "strongest_line_percent_of_area": 33, "strongest_line_efficiency_1e-9_per_cm_per_sr": 47, "total_efficiency_1e-9_per_cm_per_sr": 140, "lines": [{"frequency_cm-1": 191, "symmetry": "E", "area_percent_of_strongest": 53, "kinetic_energy_and_motion": "Al 46%, Ga 31%, N 23%"}, {"frequency_cm-1": 425, "symmetry": "A1", "area_percent_of_strongest": 36, "kinetic_energy_and_motion": "Ga 44%, Al 35%, N 21%"}, {"frequency_cm-1": 576, "symmetry": "E", "area_percent_of_strongest": 100, "kinetic_energy_and_motion": "N 87%; stretches Ga–N"}, {"frequency_cm-1": 605, "symmetry": "A1", "area_percent_of_strongest": 33, "kinetic_energy_and_motion": "N 58%, Al 42%; stretches Al–N"}, {"frequency_cm-1": 647, "symmetry": "E", "area_percent_of_strongest": 42, "kinetic_energy_and_motion": "N 68%, Al 32%; stretches Al–N"}, {"frequency_cm-1": 720, "symmetry": "A1", "area_percent_of_strongest": 35, "kinetic_energy_and_motion": "N 99%; stretches Al–N and Ga–N"}], "optical_modes_by_where_symmetry_allows_them": {"Raman and infrared": "3A1 + 3E"}, "mean_electronic_permittivity": 4.76}, "measured": ["Measured on Al0.5Ga0.5N (alloy, P63mc): electronic permittivity 4.4 (film, in the basal plane, infrared ellipsometry)."], "ground_state": {"method": "r²SCAN", "program": "dft", "energy_above_hull_meV_per_atom": 8, "magnetic_order": "none"}, "notes_on_the_results": {"notes": ["For the three strongest lines, the sites with at least 15% of the kinetic energy are: N2 (86%) in the E line at 576 cm⁻¹; Al (46%), Ga (31%) and N1 (21%) in the E line at 191 cm⁻¹; N1 (68%) and Al (32%) in the E line at 647 cm⁻¹. An element's sites are numbered in the structure's order.", "Polar modes are given at their transverse frequencies, with only the Raman area that is scattered within about 15 cm⁻¹ of those. Their longitudinal and oblique waves scatter at other frequencies, up to 836 cm⁻¹, and are left out of the lines, the total and the shares.", "A separate calculation of its harmonic spectrum, by frozen waves, found no imaginary mode at its own wavevectors."]}, "run_times": {"this_property": ["r²SCAN DFPT Γ-point phonons, permittivity and Born charges with their ground state (4 atoms, 243 k-points, further k-points of its own for the field's response): 25 s on 4 vCPUs (Intel Xeon Platinum 8259CL).", "r²SCAN DFPT Raman tensors and χ⁽²⁾ with their ground state (4 atoms, 75 k-points, 320-point k-mesh for the density and further k-points of its own for the field's response): 10 s on 16 vCPUs (AMD EPYC).", "Together these used 4.3 vCPU-minutes."]}}